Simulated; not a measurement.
{"formula": "Na2SmBiSe4", "space_group": "P2/m", "property": "Bader charges", "method": {"name": "r²SCAN+rVV10, with Bader's analysis of the density", "program": "our DFT code", "known_error": "In our tests on ten compounds of lanthanides with 4f in the core, our DFT code's charge on the lanthanide was 0.03 to 0.08 e higher than VASP's, and no other element's differed by more."}, "notes": ["Sites are numbered by element in the order of the structure's list, and are given only where an element's atoms differ by 0.05 e or more.", "A Bader charge is not an oxidation state: in a salt it's usually smaller, and in an alloy it also counts how the atoms share the space.", "Our own script averages the atoms' charges, and gives any maximum of the density on a bond between two like atoms of a non-metal or metalloid to those atoms.", "The values leave out spin–orbit coupling.", "The remaining notes are on the crystal's structure and ground state.", "Sm is calculated as trivalent, with its 4f electrons held in the core, so their moment and levels are left out. Its PAW file is pslibrary's, regenerated with an added f projector that was set by agreement with VASP.", "Sm's empty 4f level may really lie below the conduction band, and narrow the gap.", "Without spin–orbit coupling, the gap in r²SCAN+rVV10 of a compound of Pb, Bi or Po can be far wider than the real one, as it is in PbTe and Bi₂Te₃.", "With spin–orbit coupling a gap in r²SCAN+rVV10 is usually too narrow, so it needn't be nearer the real one than the gap without.", "The ground state's values with spin–orbit coupling are our DFT code's without it, plus the changes that VASP finds in r²SCAN, since our DFT code can't add it with our PAW files that hold 4f electrons in the core."], "caution": "The crystal's structure or ground state is in some doubt; see the notes after the results.", "values": {"mean_charges_e": {"Na": 0.86, "Sm": 1.88, "Bi": 1.2, "Se": -1.2}, "charges_of_unlike_sites_e": {"Se1": -1.26, "Se2": -1.14}, "mean_basin_volumes_Å3": {"Na": 9.6, "Sm": 18.6, "Bi": 23.2, "Se": 37.3}}, "structure": {"cell": {"a": 7.271, "b": 4.185, "c": 7.319, "beta": 109.28}, "sites": [["Na", "1a", 0, 0, 0], ["Na", "1e", 0.5, 0.5, 0], ["Sm", "1f", 0, 0.5, 0.5], ["Bi", "1g", 0.5, 0, 0.5], ["Se", "2m", 0.2448, 0, 0.7382], ["Se", "2n", 0.2513, 0.5, 0.259]], "relaxed_in": "r²SCAN+rVV10", "starting_structure": "a calculated one from the Alexandria database"}, "ground_state": {"method": "r²SCAN+rVV10", "program": "our DFT code", "energy_above_hull_meV_per_atom": 2, "magnetic_order_without_4f_moments": "none"}, "notes_on_the_results": {"notes": ["The remaining notes are on the crystal's structure and ground state.", "The ground state's band edges weren't searched for again with spin–orbit coupling, so its gap with that may be too wide."]}, "run_times": {"this_property": ["Our DFT code, r²SCAN+rVV10 single point with Bader charges (8 atoms, 200 k-points): 45 s on 4 vCPUs (Intel Xeon)."]}}